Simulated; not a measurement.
{"film": "amorphous GeS₂", "guest": "K", "charge": "+1", "method": "Plane-wave PAW DFT in our DFT code, at Γ, in fixed periodic cells with one added atom of the guest. Many starts were proposed by a learned potential, and r²SCAN found every structure here, with a cutoff of 330 eV, coarse grids and a held total spin. Energies are single points at those structures, with a free spin and the program's search for lower electronic states, in r²SCAN, r²SCAN+rVV10 and PBEsol at 570 eV, and in HSE06 and DD-PBE0 at 510 eV. (The cutoffs are smooth, and the program's warnings quote their upper ends, 10% higher.) Another method may prefer another site, spin or path than r²SCAN's. DD-PBE0 is PBE0 with 1/ε∞ of exact exchange, here 0.23. A full shell with a wide gap was tested for a magnetic state only in r²SCAN. There is no spin–orbit coupling, and no thermal or zero-point term. A cell's highest filled and lowest empty Kohn–Sham levels are given where they lie at the guest, shifted for its images, which can put them outside the gap.", "cells": "The film is modelled by 6 periodic cells, with no surface, which were chosen from 10 for a low energy and a wide gap. First a learned NEP potential quenched them from the melt at a median rate of about 0.5 K/ps under 0.3 GPa, and the learned PET-MAD-S 1.6 annealed those. r²SCAN, in an earlier build of our DFT code, then aged each by keeping whichever of over 100 local disturbances lowered it, and r²SCAN+rVV10 relaxed it to zero stress. This record uses 2 of them. ", "check_against_measurements": "This film and charge haven't been checked. In the method's main check, which it missed, singly charged ions' barriers in SiO₂ and As₂Se₃ were about a quarter too low. Six looser comparisons were from 56% too low to 31% too high, and four disputed or doubtful measurements were missed by factors of 2 to 9.", "known_errors": "Cells' barriers scatter by a median 21% of their mean. A missed chain leaves a barrier too high, and a missed site too low. Searched twice as hard from another seed, 11 barriers under 2.8 eV moved by a mean of 7% (37% at worst). Higher ones are usually too high: 11 moved by a mean of 12% (39% at worst), mostly downwards. The RPA, at r²SCAN's structures, differed from 113 full shells' barriers by a mean of 4%, and VASP's r²SCAN from 14 barriers by 1%. In cells four times as large, 9 barriers at charge +1 moved by a mean of 1.4%, and 3 other saddles weren't found again. Real films have rarer and deeper traps, and other defects, than a few small cells do.", "film_alone": {"atoms_in_a_cell": {"Ge": 34, "S": 68}, "density_g_per_cm3": 2.77, "r²SCAN_permittivity_at_Γ_as_a_median_of_three_cells": {"static": 6.29, "optical": 4.33}, "flaws_summed_over_these_cells": {"Ge with 2 bonds": 3, "Ge with 3 bonds": 2}}, "definitions": "A cell's barrier is the highest top on the lowest chain of hops found that takes the guest from its lowest site to a site at least 10 Å away, and counts from the lowest site. The search, in r²SCAN, pulled the guest from the low sites in many directions, ran elastic bands between some of them, converged the saddles that mattered, and relaxed to both sides of each. The other methods were run only at the first site and r²SCAN's one or two highest tops, so they can miss their own highest. It's that atom's own barrier, with no field and no other defect. The charge is the whole cell's, and the barrier has no correction for its images. The film's strain energy is that of its atoms as they stand, with the guest taken away, over the untouched film. Its lasting change compares the last site with the first, each emptied and relaxed. Two of the film's atoms count as bonded up to 0.33 Å over their covalent radii's sum, unless both are Si, Ge, B or P and they share two or more N, O or C neighbours. A bond is listed as broken or made only if their distance also changes by over 0.5 Å, and a metal's contacts with metals, Si or Ge aren't listed.", "this_charge's_mean_energy_over_the_stablest_at_mid-gap_eV": {"r²SCAN": 0.0, "HSE06": 0.0}, "mean_barrier_eV": {"r²SCAN": 0.63, "r²SCAN+rVV10": 0.62, "PBEsol": 0.5, "HSE06": 0.61, "DD-PBE0": 0.61}, "methods_spread_percent_of_r²SCAN's": 21, "methods_agree_on_the_cells'_order": true, "rates": {"about": "log₁₀ of the rate a second of such a move, from each method's mean barrier, with an assumed prefactor of 10¹³ a second, no field, and the film and the charge unchanged. An error of 0.2 eV is 1.5 powers of ten at 400 °C.", "100 °C": {"r²SCAN": 4.5, "r²SCAN+rVV10": 4.6, "PBEsol": 6.2, "HSE06": 4.8, "DD-PBE0": 4.8, "r²SCAN's_slowest_and_fastest_cells": [2.7, 6.3]}, "400 °C": {"r²SCAN": 8.3, "r²SCAN+rVV10": 8.4, "PBEsol": 9.3, "HSE06": 8.4, "DD-PBE0": 8.4, "r²SCAN's_slowest_and_fastest_cells": [7.3, 9.3]}}, "by_cell": {"cell 1": {"search": "41 pulls and 2 bands met 23 sites and 6 converged saddles, in 1,902 force calls, until nothing was left to try.", "barrier_eV": {"r²SCAN": 0.76, "r²SCAN+rVV10": 0.76, "PBEsol": 0.65, "HSE06": 0.77, "DD-PBE0": 0.77}, "r²SCAN": {"lowest_site": {"film's_bonds_changed": "none", "neighbours_Å": "S 3.18, S 3.23, S 3.34, S 3.35, S 3.36, S 3.42, S 3.44, S 3.58", "guest's_Bader_charge_e": 0.86, "cell's_moment_μB": 0, "film's_strain_energy_eV": 0.12, "atoms_within_3.6_Å_of_the_guest_xyz": "S -0.81 -0.73 2.98; S 1.69 0.35 -2.74; S 2.59 0.69 1.99; S -3.11 1.00 0.74; S 0.19 3.14 -1.18; S 2.10 -2.71 -0.02; S -0.32 2.41 2.43; S -0.46 -2.64 -2.37"}, "highest_top": {"distance_from_the_lowest_site_Å": 4.5, "film's_bonds_changed_since_then": "none", "neighbours_Å": "S 2.96, S 3.02, S 3.20, S 3.31, S 3.38, Ge 3.38", "guest's_Bader_charge_e": 0.86, "cell's_moment_μB": 0, "film's_strain_energy_eV": 0.5, "atoms_within_3.6_Å_of_the_guest_xyz": "S 1.88 1.19 -1.95; S -1.51 -1.24 2.30; S 3.02 -1.04 0.13; S -2.96 -1.11 -0.97; S -2.69 1.79 0.98; Ge -3.18 -0.37 1.10"}, "hops": [{"top_eV": 0.76, "neighbours_at_the_top_Å": "S 2.96, S 3.02, S 3.20, S 3.31, S 3.38, Ge 3.38", "next_site_eV": 0.2, "neighbours_there_Å": "S 3.12, S 3.14, S 3.17, S 3.19, S 3.25, S 3.33, S 3.40", "guest_moves_Å": 6.2, "film's_largest_move_Å": 0.3}, {"top_eV": 0.67, "neighbours_at_the_top_Å": "S 3.00, S 3.04, S 3.05, S 3.17, S 3.27", "next_site_eV": 0.29, "neighbours_there_Å": "S 3.15, S 3.19, S 3.22, Ge 3.32, S 3.49, S 3.60", "guest_moves_Å": 5.7, "film's_largest_move_Å": 0.5, "lesser_sites_passed": 1}], "film's_bonds_changed_at_the_end": "none", "lasting_change_in_the_film_eV": 0.0}}, "cell 2": {"search": "157 pulls and 4 bands met 33 sites and 8 converged saddles, in 3,893 force calls, until nothing was left to try.", "barrier_eV": {"r²SCAN": 0.49, "r²SCAN+rVV10": 0.49, "PBEsol": 0.34, "HSE06": 0.45, "DD-PBE0": 0.45}, "r²SCAN": {"lowest_site": {"film's_bonds_changed": {"broken": {"Ge–S": 1}, "made": {"Ge–S": 1}}, "neighbours_Å": "S 3.29, S 3.38, S 3.45, S 3.46, S 3.51, S 3.55, S 3.56, S 3.59", "guest's_Bader_charge_e": 0.89, "cell's_moment_μB": 0, "film's_strain_energy_eV": -0.28, "atoms_within_3.6_Å_of_the_guest_xyz": "S -1.74 -1.87 -2.07; S 1.35 -2.22 2.16; S 0.07 2.04 2.78; S -3.45 0.22 0.14; S 3.26 0.38 1.24; S -0.64 1.99 -2.87; S -1.82 -2.67 1.49; S 2.91 -0.78 -1.96"}, "highest_top": {"distance_from_the_lowest_site_Å": 6.1, "film's_bonds_changed_since_then": "none", "neighbours_Å": "S 2.98, S 3.00, S 3.03, S 3.17, S 3.28", "guest's_Bader_charge_e": 0.85, "cell's_moment_μB": 0, "film's_strain_energy_eV": -0.06, "atoms_within_3.6_Å_of_the_guest_xyz": "S 0.46 2.57 -1.45; S 2.90 -0.41 0.62; S -1.49 -2.63 0.25; S -3.04 0.36 -0.83; S -1.17 2.56 1.68"}, "hops": [{"top_eV": 0.48, "neighbours_at_the_top_Å": "S 3.04, S 3.05, S 3.11, S 3.38, S 3.54", "next_site_eV": 0.35, "neighbours_there_Å": "S 3.04, S 3.07, S 3.10, S 3.22, S 3.26, S 3.60", "guest_moves_Å": 5.2, "film's_largest_move_Å": 0.5}, {"top_eV": 0.49, "neighbours_at_the_top_Å": "S 2.98, S 3.00, S 3.03, S 3.17, S 3.28", "next_site_eV": 0.31, "neighbours_there_Å": "S 3.18, S 3.26, S 3.33, S 3.34, S 3.41, S 3.66, S 3.68", "guest_moves_Å": 3.7, "film's_largest_move_Å": 0.5}, {"top_eV": 0.48, "neighbours_at_the_top_Å": "S 3.31, S 3.33, S 3.40, S 3.42", "next_site_eV": 0.25, "neighbours_there_Å": "S 3.22, S 3.23, S 3.34, S 3.41, S 3.49, Ge 3.60, S 3.61, S 3.65, S 3.68", "guest_moves_Å": 4.0, "film's_largest_move_Å": 0.3, "lesser_sites_passed": 2}, {"top_eV": 0.4, "neighbours_at_the_top_Å": "S 3.00, S 3.07, S 3.09, S 3.15, S 3.44, S 3.48", "next_site_eV": 0.27, "neighbours_there_Å": "S 3.09, S 3.10, S 3.12, S 3.30, S 3.40, S 3.42, S 3.44", "guest_moves_Å": 3.9, "film's_largest_move_Å": 0.8, "lesser_sites_passed": 1}], "film's_bonds_changed_at_the_end": "none", "lasting_change_in_the_film_eV": 0.0}}}, "doubts": ["Some of these results are doubtful; see the notes after them."], "notes_on_the_results": {"doubts": ["At the lowest site in cell 2, the guest binds to or undoes a flaw of the cell's own (Ge with 3 bonds), which may hold some of the charge, and may be rarer in a real film."]}, "run_times": ["further relaxations at one charge, in r²SCAN at the searches' cutoff, in our DFT code, 2 runs (103 atoms): 66 to 72 s each on one H100.", "a stretch of the search for hops, in r²SCAN at the searches' cutoff, in our DFT code, 2 runs (103 atoms): 229 to 533 s each on one H100.", "single points in r²SCAN, with the search for lower states, in our DFT code, 6 runs (102 to 103 atoms): 190 to 620 s each on 8 vCPUs (AMD EPYC 9755).", "single points in r²SCAN, then r²SCAN+rVV10, then PBEsol, with the search for lower states, in our DFT code, 6 runs (103 atoms): 131 to 195 s each on 8 vCPUs (AMD EPYC 9755).", "single points in HSE06, then DD-PBE0, with the search for lower states, in our DFT code, 5 runs (103 atoms): 17 to 23 s each on one H100.", "relaxations of the film with the guest taken out, in r²SCAN at the searches' cutoff, in our DFT code, 2 runs (102 atoms): 304 to 306 s each on 4 vCPUs (AMD EPYC 9755).", "single points in HSE06, then DD-PBE0, with the search for lower states, in our DFT code (103 atoms): 415 s on 16 vCPUs (AMD EPYC 9755)."]}